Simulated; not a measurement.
{"formula": "Mg8Ag2Sn", "space_group": "Imm2", "property": "optical response and colour of a metal", "method": {"name": "r²SCAN", "program": "dft", "known_error": "In our tests on 21 metals, its reflectance near 633 nm missed the measured one by 4 percentage points in the median, but by 19 to 28 in copper, TiN and AuAl₂, and in an earlier test by 38 in VN."}, "notes": ["The spectrum is that of independent particles, without local fields or spin–orbit coupling. The free electrons' damping isn't calculated, but taken as 0.1 eV. The transitions between bands are smeared by 0.1 eV, and their lifetimes, which would smooth peaks and dips, are left out.", "A reflectance is a flat surface's at normal incidence, and the colour is that of its mirror reflection in daylight. They and ε are means over polarisations. The film is free-standing and has that mean ε, and the sunlight is AM1.5G. The sphere is far smaller than the wavelength, and a value for a range is a mean over photon energy.", "The lowest plasmon is taken as the first energy at which ε₁ rises through zero with an ε₂ under 2, or under 5 if that zero is sharp. The strongest peak of energy loss can lie far higher. Over 8 eV ε₁ often grazes zero, so the plasmon can be many eV wide, and another zero could have counted. Its energy hasn't been tested against measurement."], "values": {"unscreened_plasma_energy_of_free_electrons_eV": 4.89, "least_unscreened_plasma_energy_over_polarisations_eV": 4.38, "polarisation_of_plasmon_and_onset": "along a", "lowest_plasmon_eV": 11.18, "interband_onset_eV": null, "reflectance_percent": {"450 nm": 77, "550 nm": 76, "633 nm": 74, "650 nm": 74}, "permittivity_at_633_nm": {"ε1": -20, "ε2": 26}, "interband_ε2": {"0.5 eV": 96, "0.75 eV": 63, "1 eV": 49, "1.25 eV": 49, "1.5 eV": 40, "2 eV": 25, "3 eV": 7.8, "5 eV": 1.6}, "plasmonic_quality_−ε1/ε2_at_633_nm": 0.77, "colour_CIELAB": {"L*": 90, "a*": -1, "b*": -1, "C*": 1}, "sunlight_absorbed_by_an_opaque_piece_percent": 24, "daylight_through_a_10_nm_film_percent": 16, "width_of_hyperbolic_range_eV": 0.0, "absorption_of_a_small_sphere_in_water_um2_per_um3": {"400 to 700 nm": 9.7, "700 to 1350 nm": 2.9}, "mean_interband_ε2_from_800_to_2500_nm": 56}, "structure": {"cell": {"a": 4.716, "b": 14.301, "c": 6.91}, "sites": [["Mg", "2a", 0, 0, 0], ["Mg", "2b", 0, 0.5, 0.2119], ["Mg", "4d", 0, 0.165, 0.6826], ["Mg", "4d", 0, 0.2049, 0.1343], ["Mg", "4d", 0, 0.3767, 0.8408], ["Ag", "4d", 0, 0.3398, 0.4361], ["Sn", "2a", 0, 0, 0.4191]], "relaxed_in": "r²SCAN", "starting_structure": "a calculated one from the Alexandria database"}, "ground_state": {"method": "r²SCAN", "program": "dft", "energy_above_hull_meV_per_atom": 65, "magnetic_order": "none"}, "notes_on_the_results": {"notes": ["The free electrons' plasma energy is 4.89 eV (5.3 along a, 4.9 along b and 4.4 along c). The plasmon is given for light polarised along a, where the crystal conducts best. With the transitions between bands, the lowest plasmon lies at 11.18 eV, where that polarisation's ε₁ rises through zero and ε₂, with the free electrons' part, is 0.43.", "For light polarised along a, the ε₂ of the transitions between bands is already over 1 at 0.3 eV, the lowest energy that is looked at, so no onset is given. A clear window, in which it stays under 1 just above the plasmon, is looked for only where the plasmon lies under 5 eV.", "At 633 nm, depending on the polarisation, it reflects 70% along a, 76% along b and 77% along c, a contrast of 6 points by the unrounded values.", "The absorption of a small sphere of it in water has no strong, clear peak between 0.5 and 5 eV, but rises to 277 μm² per μm³ by 5 eV. The sphere's plasmon needs ε₁ near −3.5 and a small ε₂."]}, "run_times": {"this_property": ["r²SCAN single point with independent-particle optics (11 atoms, 243 k-points, 136 bands, k·p interpolation between the k-points): 2.5 min on 4 vCPUs (AMD EPYC)."]}}